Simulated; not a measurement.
{"formula": "Ti6MnP2", "space_group": "P-62m", "property": "optical response and colour of a metal", "method": {"name": "r²SCAN", "program": "dft", "known_error": "In our tests on 21 metals, its reflectance near 633 nm missed the measured one by 4 percentage points in the median, but by 19 to 28 in copper, TiN and AuAl₂, and in an earlier test by 38 in VN."}, "notes": ["The spectrum is that of independent particles, without local fields or spin–orbit coupling. The free electrons' damping isn't calculated, but taken as 0.1 eV. The transitions between bands are smeared by 0.1 eV, and their lifetimes, which would smooth peaks and dips, are left out.", "A reflectance is a flat surface's at normal incidence, and the colour is that of its mirror reflection in daylight. They and ε are means over polarisations. The film is free-standing and has that mean ε, and the sunlight is AM1.5G. The sphere is far smaller than the wavelength, and a value for a range is a mean over photon energy.", "These are the figures of the magnetic order that is given, and can change much with that order. The plasma energy and colour can be far off if the moments are false.", "The lowest plasmon is taken as the first energy at which ε₁ rises through zero with an ε₂ under 2, or under 5 if that zero is sharp. The strongest peak of energy loss can lie far higher. Over 8 eV ε₁ often grazes zero, so the plasmon can be many eV wide, and another zero could have counted. Its energy hasn't been tested against measurement.", "The remaining notes are on the crystal's structure and ground state.", "r²SCAN can give a metal moments that are too large, or that the real one lacks, and can choose the wrong order."], "structure": {"cell": {"a": 6.766, "c": 3.397}, "sites": [["Ti", "3f", 0.4173, 0, 0], ["Ti", "3g", 0.7464, 0, 0.5], ["Mn", "1a", 0, 0, 0], ["P", "2d", "1/3", "2/3", 0.5]], "relaxed_in": "r²SCAN", "starting_structure": "a guess, made by putting other elements into a structure that a learned potential had relaxed, and scaling its cell"}, "values": {"unscreened_plasma_energy_of_free_electrons_eV": 2.6, "least_unscreened_plasma_energy_over_polarisations_eV": 1.9, "polarisation_of_plasmon_and_onset": "along c", "lowest_plasmon_eV": 18.47, "interband_onset_eV": null, "reflectance_percent": {"450 nm": 48, "550 nm": 54, "633 nm": 59, "650 nm": 60}, "permittivity_at_633_nm": {"ε1": -3.3, "ε2": 24}, "interband_ε2": {"0.5 eV": 72, "0.75 eV": 56, "1 eV": 41, "1.25 eV": 38, "1.5 eV": 36, "2 eV": 23, "3 eV": 17, "5 eV": 8.5}, "plasmonic_quality_−ε1/ε2_at_633_nm": 0.14, "colour_CIELAB": {"L*": 79, "a*": 2, "b*": 6, "C*": 6}, "sunlight_absorbed_by_an_opaque_piece_percent": 41, "daylight_through_a_10_nm_film_percent": 23, "width_of_hyperbolic_range_eV": 0.0, "absorption_of_a_small_sphere_in_water_um2_per_um3": {"400 to 700 nm": 14, "700 to 1350 nm": 3.8}, "mean_interband_ε2_from_800_to_2500_nm": 47}, "ground_state": {"method": "r²SCAN", "program": "dft", "energy_above_hull_meV_per_atom": 84, "magnetic_order": "ferromagnetic"}, "notes_on_the_results": {"notes": ["The free electrons' plasma energy is 2.60 eV (1.9 across c and 3.6 along c). The plasmon is given for light polarised along c, where the crystal conducts best. That polarisation's ε₁ first rises through zero at 0.47 eV, but with an ε₂ of 71 that is too damped to count as a plasmon. The lowest zero that is sharp, or has little loss, is the plasmon at 18.47 eV.", "For light polarised along c, the ε₂ of the transitions between bands is already over 1 at 0.3 eV, the lowest energy that is looked at, so no onset is given. A clear window, in which it stays under 1 just above the plasmon, is looked for only where the plasmon lies under 5 eV.", "The absorption of a small sphere of it in water has no strong, clear peak between 0.5 and 5 eV, but rises to 60 μm² per μm³ by 5 eV. The sphere's plasmon needs ε₁ near −3.5 and a small ε₂.", "From 2.89 eV to 3.33 eV, ε₁ is negative for one polarisation and positive for another, and that is the widest of several such stretches. But to count as hyperbolic it has to be larger in size than ε₂ in both, and no such range is 0.05 eV wide. Within that stretch it comes nearest at 3.04 eV, where ε is 2.1 + 16i across c and −2.0 + 16i along c."]}, "run_times": {"this_property": ["r²SCAN single point with independent-particle optics (9 atoms, 960 k-points, 129 bands, k·p interpolation between the k-points, spin-polarised): 2.9 min on 4 vCPUs (AMD EPYC)."]}}